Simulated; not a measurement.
{"formula": "Y4AsPTe2", "space_group": "P2/m", "property": "relaxed structure and formation energy", "method": {"name": "r²SCAN+rVV10", "program": "dft"}, "notes": ["A learned potential took the relaxation's first steps, and DFT finished it. No distortion of lower symmetry was looked for, except any that an order of spins or orbitals brings, so the crystal may be unstable against one.", "The values with spin–orbit coupling rest on a further run, with no atom moved. All the others leave it out.", "The hull is built from a list of measured and predicted phases of these elements, in the same method. Most of those were relaxed by a learned potential and then loosely by DFT, which in a few left the potential's cell as it was.", "In our tests the cohesive energies of 22 transition metals missed by 0.4 eV per atom on average, and a compound carries its elements' errors in proportion.", "The states at the Fermi level are averaged over about 0.1 eV.", "A label such as Y1 counts that element's sites, in the structure's order.", "Our list of phases has no other structure of this formula, so none was compared."], "values": {"formation_energy_eV_per_atom": -1.798, "energy_above_hull_meV_per_atom": 15, "cohesive_energy_eV_per_atom": 5.42, "band_gap_eV": 0.0, "states_at_fermi_level_per_eV_per_atom": 0.38, "unenhanced_sommerfeld_coefficient_mJ_per_K2_per_mol_of_atoms": 0.91, "density_g_per_cm3": 5.68, "volume_Å3_per_atom": 26.17, "magnetic_order": "none", "formation_energy_with_spin_orbit_eV_per_atom": -1.794, "band_gap_with_spin_orbit_eV": 0.0, "states_at_fermi_level_with_spin_orbit_per_eV_per_atom": 0.38, "dimensions_of_bonding": 3, "is_polar": false, "nearest_neighbours_Å": {"Y–P": 2.8, "Y–As": 2.85, "Y–Te": 3.1}, "neighbours": {"Y1": "2 P at 2.81 Å, 1 As at 2.86 Å and 3 Te (1 at 3.10 and 2 at 3.14 Å) [YP₂AsTe₃ octahedron, angles 83 to 95°]", "Y2": "1 P at 2.80 Å, 2 As at 2.85 Å and 3 Te (2 at 3.10 and 1 at 3.15 Å) [YPAs₂Te₃ octahedron, angles 83 to 94°]", "As": "6 Y (4 at 2.85 and 2 at 2.86 Å)", "P": "6 Y (2 at 2.80 and 4 at 2.81 Å)", "Te1": "6 Y (4 at 3.14 and 2 at 3.15 Å)", "Te2": "6 Y at 3.10 Å"}, "shortest_distances_of_other_pairs_Å": {"Y–Y": 3.79}, "lowest_mixture_of_other_formulas": [{"formula": "Y2AsTe", "space_group": "P6_3/mmc", "share_of_atoms": 0.5, "formation_energy_eV_per_atom": -1.787, "structure_is_by_analogy": true}, {"formula": "Y2PTe", "space_group": "P6_3/mmc", "share_of_atoms": 0.5, "formation_energy_eV_per_atom": -1.838, "structure_is_by_analogy": true}], "energy_above_that_mixture_meV_per_atom": 15}, "structure": {"cell": {"a": 7.185, "b": 4.147, "c": 7.424, "beta": 108.87}, "sites": [["Y", "2m", 0.2675, 0, 0.7869], ["Y", "2n", 0.2438, 0.5, 0.2155], ["As", "1a", 0, 0, 0], ["P", "1e", 0.5, 0.5, 0], ["Te", "1f", 0, 0.5, 0.5], ["Te", "1g", 0.5, 0, 0.5]], "relaxed_in": "r²SCAN+rVV10", "before_relaxation": {"source": "a calculated one from the Alexandria database", "space_group": "P2/m", "cell": {"a": 7.213, "b": 4.168, "c": 7.478, "beta": 108.8}, "sites": [["Y", "2m", 0.2682, 0, 0.7882], ["Y", "2n", 0.2444, 0.5, 0.2148], ["As", "1a", 0, 0, 0], ["P", "1e", 0.5, 0.5, 0], ["Te", "1f", 0, 0.5, 0.5], ["Te", "1g", 0.5, 0, 0.5]]}}, "notes_on_the_results": {"notes": ["Through its 1 As, 2 P and 3 Te, Y1 shares edges with 12 Y, and corners with 6 Y (Y–P/As/Te–Y 180°). Through its 2 As, 1 P and 3 Te, Y2 shares edges with 12 Y, and corners with 6 Y (Y–P/As/Te–Y 180°).", "The formation energy is relative to hcp Y (ferromagnetic in r²SCAN+rVV10, unlike the real metal; the moments lower that metal by about 40 meV per Y atom), grey As, black P (measured enthalpies usually start from red P or else from white P, which lies higher) and trigonal Te.", "No lower state came from starting with parallel spins."], "on_the_method": {"known_error": "On compounds with a large volume per atom in our tests, it missed measured formation enthalpies by 0.06 eV per atom and volumes by 1.7% on average. Its competing phases and elements may have used any of our builds. Put on one zero, their energies agreed within 0.13 meV per atom in nine of ten, but about one magnetic run in fifty ended in another state."}}, "run_times": {"relaxation_and_ground_state": ["The learned potential PET-MAD, first guess at the structure, which DFT may not use (8 atoms): 19 s on 4 vCPUs (AMD EPYC).", "r²SCAN+rVV10 single point, 2 runs (8 atoms): 16 s (48 k-points, spin-polarised) and 18 s (144 k-points, light settings) on 4 vCPUs (AMD EPYC).", "r²SCAN+rVV10 single point, 3 runs (8 atoms): from 7 s (144 k-points, spin-polarised, light settings) to 10 s (420 k-points) on 16 vCPUs (AMD EPYC), summing to 25 s.", "r²SCAN+rVV10 relaxation (8 atoms, 200 k-points, 5 steps): 18 s on 16 vCPUs (AMD EPYC).", "r²SCAN+rVV10 single point with band energies (8 atoms, 240 k-points, bands at 324 k-points): 12 s on 16 vCPUs (AMD EPYC).", "r²SCAN+rVV10 single point with density of states (8 atoms, 96 k-points, 768-point k-mesh for the density of states): 8 s on 16 vCPUs (AMD EPYC).", "r²SCAN+rVV10+SOC single point with density of states (8 atoms, 96 k-points, 768-point k-mesh for the density of states): 29 s on 16 vCPUs (AMD EPYC).", "Together these used 28 vCPU-minutes."]}}